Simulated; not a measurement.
{"material": "amorphous Bi₆₁Al₁₅Ti₁₃Ge₁₁ oxide", "family": "optical oxide films and glasses", "design": {"base": "Bi", "second": "Ge", "second_percent": 11, "third": "Ti", "third_percent": 13, "fourth": "Al", "fourth_percent": 15}, "nominal_atomic_percent": {"Al": 5.73, "Bi": 23.28, "Ge": 4.2, "O": 61.83, "Ti": 4.96}, "method": "One cell of this glass, which learned potentials quenched from the melt and DFT then relaxed. One cell's values scatter about the glass's. Springs kept the hot anions from pairing. So fast a quench leaves more disorder than a real glass has, and the composition may really crystallise or unmix. VASP then calculated the cells in r²SCAN+rVV10 at one k-point, without spin. A cell counts as relaxed if no force is over 0.15 eV/Å. A learned potential proposes how the ions follow a strain or a field, and directions in which it slides are pinned. That can leave one cell's modulus a fifth too high. The moduli are Voigt's averages, an upper bound. Neighbours are counted within 1.32 times the cation's usual distance to its three nearest anions, and their means are over the cations. The mean bond length averages each kind of bond's median. The formation energy is from the elements' crystals and molecules, whose runs had their own cutoff and k-meshes, with no correction. The electrons' responses are plain r²SCAN's. ε∞ and the Born charges are from our DFT code, by perturbation theory on a 3×3×3 mesh, and the ions' part of κ from its r²SCAN+rVV10 forces at one k-point. For the charges and the ions' part, our DFT code first relaxed each cell's atoms and volume again, in r²SCAN+rVV10. ε∞, the other values and any relaxed structure shown are of the cells as VASP had relaxed them. The spectrum is VASP's, of independent electrons on a 2×2×2 mesh, with the empty bands raised by HSE06's shift. Tauc's line is fitted where α is 30,000 to 200,000 per cm, and no gap is given where it ends well below the cells' lowest transitions. The index is at 633 nm, from our DFT code's ε∞, with that spectrum's dispersion.", "check_against_measurements": {"summary": "Against measurements on dense films and bulk glasses of oxides and oxynitrides, this method's mean error, and its root-mean-square error in a change, were: density 1% low and 5% (45 cases); Young's modulus 18% low and 21% (29 cases); index 1% high and 3% (34 cases); dielectric constant κ 3% low and 37% (76 cases); Tauc gap 13% low and 23% (31 cases, and 1 with no value). Over amorphous materials of all sorts, they were 1% high and 2% for 50 bond lengths, and 1% high and 13% for 53 coordination numbers. No formation energy or thermal conductivity was compared. Those cases had ε∞, the Born charges and the forces from VASP, so the index and κ with our DFT code's haven't been compared with measurements.", "properties": {"density": {"bar": "met", "least_change_taken_as_resolved": "12%"}, "Young's modulus": {"bar": "missed, with an error in a change of 21% (23% among films), against a bar of 11% and 64% for predicting no change", "least_change_taken_as_resolved": "26%"}, "refractive index": {"bar": "missed, with an error in a change of 4.1% among films, against a bar of 3.5% and 19% for predicting no change", "least_change_taken_as_resolved": "7%"}, "dielectric constant κ": {"bar": "missed, with an error in a change of 37% (45% among films), against a bar of 15% and 90% for predicting no change", "least_change_taken_as_resolved": "57%"}, "Tauc gap": {"bar": "missed, with an error in a change of 23%, against a bar of 9% and 39% for predicting no change", "least_change_taken_as_resolved": "26%"}, "mean bond length": {"bar": "missed, with an error in a change of 2.7% among films, against a bar of 2% and 22% for predicting no change", "least_change_taken_as_resolved": "4%"}, "mean coordination number": {"bar": "missed, with an error in a change of 13% (15% among films), against a bar of 10% and 69% for predicting no change", "least_change_taken_as_resolved": "17%"}}}, "atoms_in_the_cell": {"Al": 6, "Bi": 24, "Ge": 4, "O": 63, "Ti": 5}, "density_g_per_cm3": 7.392, "youngs_modulus_gpa": 64.939, "mean_coordination": 5.282, "mean_bond_length_angstrom": 2.152, "formation_energy_ev_per_atom": -1.944, "static_dielectric_constant": 32.921, "refractive_index": 2.304, "tauc_gap_ev": 3.5, "bulk_modulus_gpa": 44.912, "shear_modulus_gpa": 25.79, "electronic_dielectric_constant": 4.985, "hse06_gap_between_levels_at_gamma_ev": 3.4, "failures": [], "structure_from_the_learned_potential": {"cubic_cell_side_angstrom": 11.679, "positions_angstrom": {"Al": [[9.928, 10.258, 3.782], [5.028, 5.568, 0.037], [2.979, 6.167, 1.851], [4.285, 8.781, 6.651], [9.567, 6.791, 6.845], [10.39, 2.055, 11.491]], "Bi": [[6.431, 2.692, 11.013], [8.989, 3.173, 8.677], [3.338, 0.069, 10.767], [7.63, 10.074, 1.309], [9.695, 9.293, 9.044], [1.015, 8.548, 4.111], [5.515, 4.239, 2.855], [11.253, 4.341, 1.989], [11.293, 0.111, 6.346], [7.425, 9.602, 5.796], [1.374, 0.11, 2.734], [0.079, 5.098, 10.026], [8.23, 6.166, 11.483], [1.534, 8.387, 0.232], [3.641, 0.094, 6.552], [2.438, 3.385, 0.364], [10.793, 3.715, 5.457], [1.891, 2.886, 7.851], [8.917, 7.373, 3.139], [4.056, 5.801, 8.912], [6.273, 11.136, 8.739], [4.331, 6.075, 5.312], [1.576, 9.689, 8.41], [4.348, 9.056, 3.046]], "Ge": [[7.709, 4.713, 5.498], [8.162, 1.023, 5.479], [9.589, 1.466, 2.861], [5.724, 3.128, 7.418]], "O": [[2.75, 9.623, 6.58], [6.559, 5.308, 0.941], [8.233, 9.523, 3.376], [9.162, 11.104, 5.256], [1.315, 7.465, 8.271], [2.289, 4.912, 7.256], [0.671, 9.96, 1.406], [9.529, 2.354, 1.358], [5.336, 10.989, 3.25], [11.621, 10.678, 4.534], [8.297, 8.081, 1.186], [3.214, 0.152, 1.427], [11.415, 3.747, 8.463], [5.729, 8.848, 1.037], [11.544, 0.759, 0.1], [4.243, 6.318, 3.128], [2.479, 10.099, 3.638], [4.848, 8.3, 5.043], [9.327, 10.366, 11.566], [4.896, 4.1, 10.627], [4.004, 11.436, 8.682], [11.268, 9.932, 7.543], [3.054, 1.221, 3.952], [9.334, 1.882, 6.453], [1.511, 5.207, 1.176], [9.704, 7.301, 8.515], [3.649, 3.924, 4.184], [11.187, 6.205, 6.315], [5.906, 9.522, 10.078], [1.987, 7.641, 2.288], [10.873, 2.075, 3.893], [5.428, 4.831, 7.636], [11.445, 3.52, 11.505], [8.575, 5.308, 6.889], [6.558, 5.727, 4.688], [8.096, 9.952, 7.825], [5.44, 9.981, 7.115], [5.623, 6.76, 10.451], [6.678, 2.447, 8.767], [6.831, 3.198, 5.999], [2.038, 4.454, 10.093], [8.298, 4.197, 10.475], [8.069, 1.51, 3.763], [3.292, 9.503, 11.174], [4.18, 2.327, 7.251], [5.266, 0.749, 10.946], [8.934, 7.937, 5.682], [0.733, 4.493, 4.139], [0.143, 9.764, 10.515], [1.623, 0.245, 7.386], [3.983, 4.616, 1.312], [10.605, 8.654, 3.209], [6.764, 0.34, 6.19], [2.22, 7.043, 5.455], [9.846, 5.866, 1.245], [9.978, 11.461, 2.434], [9.461, 1.696, 10.071], [1.335, 2.504, 5.811], [9.008, 4.375, 4.339], [3.726, 6.899, 0.349], [5.289, 2.162, 2.042], [4.35, 7.322, 7.521], [1.573, 2.713, 2.328]], "Ti": [[11.049, 10.715, 0.208], [4.392, 0.77, 2.717], [2.062, 3.124, 4.111], [4.994, 8.451, 11.158], [1.253, 6.39, 6.821]]}}, "structure_relaxed_by_dft": {"cubic_cell_side_angstrom": 11.469, "positions_angstrom": {"Al": [[9.609, 10.074, 3.799], [4.95, 5.427, 0.068], [2.98, 6.059, 1.898], [4.074, 8.593, 6.533], [9.574, 6.803, 6.671], [10.332, 2.091, 11.168]], "Bi": [[6.281, 2.435, 10.932], [8.728, 3.325, 8.467], [2.967, 0.009, 10.657], [7.317, 10.029, 1.295], [9.185, 8.938, 9.2], [0.874, 8.417, 4.424], [5.63, 4.099, 2.75], [11.01, 4.4, 1.914], [10.569, 11.306, 6.733], [7.192, 9.377, 5.683], [1.365, 0.139, 2.867], [0.251, 5.546, 9.402], [8.018, 6.082, 11.088], [1.358, 8.215, 0.45], [3.122, 0.02, 6.415], [2.268, 3.381, 0.316], [10.652, 3.447, 5.318], [1.893, 2.816, 7.838], [8.762, 7.252, 2.836], [4.162, 5.445, 8.581], [5.849, 10.991, 8.593], [4.535, 5.931, 5.228], [1.388, 9.265, 8.416], [4.138, 8.819, 2.991]], "Ge": [[7.791, 4.742, 5.148], [7.782, 1.341, 5.273], [9.345, 1.462, 2.659], [5.763, 2.644, 7.029]], "O": [[2.406, 9.187, 6.529], [6.514, 5.26, 0.968], [7.963, 9.318, 3.323], [8.574, 11.081, 5.1], [1.389, 6.789, 8.087], [2.736, 4.578, 6.981], [0.68, 9.94, 1.479], [9.256, 2.3, 1.134], [5.379, 10.768, 3.088], [11.111, 10.434, 4.814], [8.368, 8.203, 0.923], [3.135, 0.14, 1.525], [0.121, 4.269, 7.678], [5.646, 8.566, 1.108], [11.404, 0.737, 0.081], [4.301, 6.326, 3.068], [2.379, 10.003, 3.918], [4.783, 8.216, 4.952], [8.933, 10.727, 11.223], [4.857, 3.928, 10.496], [3.499, 10.83, 8.649], [10.745, 9.359, 7.705], [3.293, 1.213, 3.997], [9.112, 1.972, 6.264], [1.496, 5.23, 1.209], [9.639, 6.924, 8.444], [3.934, 3.836, 4.239], [11.138, 6.517, 5.894], [5.834, 9.354, 9.977], [1.994, 7.541, 2.443], [10.688, 2.012, 3.642], [5.575, 4.419, 7.309], [11.393, 3.495, 11.464], [8.686, 5.259, 6.541], [6.697, 5.863, 4.406], [7.853, 9.929, 7.749], [5.008, 10.061, 6.789], [5.653, 6.612, 10.331], [6.769, 2.276, 8.538], [6.894, 3.21, 5.49], [2.057, 4.403, 9.791], [8.108, 4.045, 10.4], [7.795, 1.614, 3.497], [3.147, 9.302, 11.117], [4.114, 1.995, 7.333], [4.945, 0.691, 10.644], [8.82, 8.005, 5.651], [1.136, 4.51, 4.662], [11.201, 9.395, 10.529], [1.134, 11.359, 7.561], [3.948, 4.514, 1.373], [10.431, 8.543, 3.154], [6.302, 0.99, 6.183], [2.39, 6.805, 5.373], [9.745, 5.907, 1.074], [9.742, 11.202, 2.362], [9.819, 1.895, 9.526], [1.454, 2.136, 5.769], [9.077, 4.356, 3.988], [3.648, 6.752, 0.329], [5.365, 2.099, 1.753], [4.556, 7.219, 7.439], [1.695, 2.79, 2.535]], "Ti": [[10.623, 10.613, 0.343], [4.456, 0.762, 2.647], [2.304, 3.055, 4.228], [4.878, 8.246, 10.998], [1.306, 5.784, 6.32]]}}, "run_times": ["r²SCAN response to a field in our DFT code, 8 runs (100 to 102 atoms): 31 to 51 s each on one H100.", "r²SCAN+rVV10 relaxation in our DFT code, 4 runs (100 to 102 atoms): 81 to 278 s each on 8 vCPUs (AMD EPYC, Intel Xeon).", "r²SCAN+rVV10 force constants in our DFT code, along moves proposed by the learned potential PET-MAD-S 1.6, 4 runs (100 to 102 atoms): 170 to 743 s each on 8 vCPUs (AMD EPYC, Intel Xeon)."]}